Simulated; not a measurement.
{"formula": "CsAg2TcCl8", "space_group": "P-1", "property": "Bader charges", "method": {"name": "r²SCAN+rVV10, with Bader's analysis of the density", "program": "our DFT code", "known_error": "In our tests on over 100 crystals, our DFT code's and VASP's mean charges of an element differed by 0.01 e in the median, and by about 0.3 e at most, in perchlorates, where our DFT code's match a calculation with all the electrons."}, "notes": ["Sites are numbered by element in the order of the structure's list, and are given only where an element's atoms differ by 0.05 e or more.", "A Bader charge is not an oxidation state: in a salt it's usually smaller, and in an alloy it also counts how the atoms share the space.", "Our own script averages the atoms' charges, and gives any maximum of the density on a bond between two like atoms of a non-metal or metalloid to those atoms.", "The remaining notes are on the crystal's structure and ground state.", "Without a U, the gap in r²SCAN+rVV10 of a compound with moments on an open d shell can be several times too narrow.", "r²SCAN+rVV10 can choose the wrong magnetic order, or give one to a crystal that really has none."], "structure": {"cell": {"a": 6.379, "b": 6.649, "c": 7.855, "alpha": 75.88, "beta": 85.89, "gamma": 90.63}, "sites": [["Cs", "1a", 0, 0, 0], ["Ag", "2i", 0.4408, 0.4886, 0.2111], ["Tc", "1g", 0, 0.5, 0.5], ["Cl", "2i", 0.0951, 0.5209, 0.7807], ["Cl", "2i", 0.2728, 0.7451, 0.373], ["Cl", "2i", 0.2344, 0.229, 0.4994], ["Cl", "2i", 0.4931, 0.2106, 0.0596]], "relaxed_in": "r²SCAN+rVV10", "starting_structure": "a calculated one from the Alexandria database"}, "values": {"mean_charges_e": {"Cs": 0.89, "Ag": 0.74, "Tc": 1.72, "Cl": -0.51}, "charges_of_unlike_sites_e": {"Cl1": -0.55, "Cl2": -0.49, "Cl3": -0.49, "Cl4": -0.5}, "mean_basin_volumes_Å3": {"Cs": 37.7, "Ag": 19.4, "Tc": 12.2, "Cl": 28.8}}, "ground_state": {"method": "r²SCAN+rVV10", "program": "our DFT code", "energy_above_hull_meV_per_atom": 53, "magnetic_order": "antiferromagnetic"}, "run_times": {"this_property": ["Our DFT code, r²SCAN+rVV10 single point with Bader charges (24 atoms, 150 k-points, spin-polarised): 5.7 min on 16 vCPUs (Intel Xeon)."]}}